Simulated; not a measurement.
{"series": "Core levels after a step on several surfaces: RuCp₂ dissociates at a C–H bond of a ring", "what_changes": "the surface", "about": "These values are gathered from the members' own records, and the series may have further members that aren't given here. A pair of members is compared in the methods that have both. The methods disagree on it if two put it in opposite orders, each by more than any stated margin, and it's otherwise too close to tell if one is within that margin. Signs are counted likewise. A percentage is null where the mean size is within the margin. Agreement between methods doesn't show that they're right.", "quantities": [{"quantity": "Ru 3d5/2 binding energy from the Fermi level, in eV", "methods_and_checks": ["Plane-wave PAW DFT in VASP 6.6.1, as the difference of total energies with and without a core hole, corrected on a surface for the hole's periodic images. Each functional takes the same structure, which r²SCAN+rVV10 in our DFT code relaxed, mostly from a learned potential's proposal. Each element's binding energies are tied to one measured line, so the functionals' agreement on their size shows little, and it's their changes between members that test them. The runs have a frozen core, and on our test molecules r²SCAN's 2p shifts of Al, Si, P and S were on average 6 to 7% larger than all-electron PySCF's, by up to 0.6 eV, and some metals' were off by as large a share or more. A small shift whose initial- and final-state parts nearly cancel can be off by a larger one. A member with unlike atoms of an element gives the sort that its note names. Unless the quantity names an element, that atom can be of another element from one member to the next, as the one that binds comes first. Outside metals each face has its own zero, its vacuum level, so a change of binding energy between faces includes that of their potentials, and spectra wouldn't show it as it stands. Members can differ in their site and coverage, and their own records have the known errors."], "members": [{"member": "Ir(111), with a quarter layer of O in fcc hollows (2×2)", "note": "3d5/2 of Ru in C10H9Ru, bonded to 10 C; its sort is unchecked against measurements", "r²SCAN": 279.88, "RPBE": 279.92, "PBEsol": 279.86}, {"member": "Pt(111), with a quarter layer of O in fcc hollows (2×2)", "note": "3d5/2 of Ru in C10H9Ru, bonded to 10 C, and to Pt of the surface; its own record has a doubt; its sort is unchecked against measurements", "r²SCAN": 280.52, "RPBE": 280.5, "PBEsol": 280.45}, {"member": "Ru(0001), with a quarter layer of O in hcp hollows (2×2)", "note": "3d5/2 of Ru in C10H9Ru, bonded to 10 C; its sort is unchecked against measurements", "r²SCAN": 280.1, "RPBE": 280.07, "PBEsol": 280.0}, {"member": "bare Pt(111)", "note": "3d5/2 of Ru in C10H9Ru, bonded to 10 C, and to Pt of the surface; its own record has a doubt; its sort is unchecked against measurements", "r²SCAN": 280.4, "RPBE": 280.39, "PBEsol": 280.34}, {"member": "bare Ru(0001)", "note": "3d5/2 of Ru in C10H9Ru, bonded to 10 C; its sort is unchecked against measurements", "r²SCAN": 280.23, "RPBE": 280.18, "PBEsol": 280.1}], "agreement": {"margin": 0.1, "all methods": {"on_each_member's_sign": {"agree": 5, "disagree": 0}, "on_each_pair's_order": {"agree": 9, "disagree": 0, "too_close_to_tell": 1}}, "RPBE against r²SCAN": {"on_each_member's_sign": {"agree": 5, "disagree": 0}, "on_each_pair's_order": {"agree": 10, "disagree": 0}, "mean_difference": -0.014, "mean_absolute_difference_as_percent_of_the_mean_size": 0.0, "mean_absolute_difference_in_changes_between_members_as_percent_of_their_mean_size": 12.7}, "PBEsol against r²SCAN": {"on_each_member's_sign": {"agree": 5, "disagree": 0}, "on_each_pair's_order": {"agree": 9, "disagree": 0, "too_close_to_tell": 1}, "mean_difference": -0.076, "mean_absolute_difference_as_percent_of_the_mean_size": 0.0, "mean_absolute_difference_in_changes_between_members_as_percent_of_their_mean_size": 16.5}}}, {"quantity": "C 1s binding energy from the Fermi level, in eV", "methods_and_checks": ["Plane-wave PAW DFT in VASP 6.6.1, as the difference of total energies with and without a core hole, corrected on a surface for the hole's periodic images. Each functional takes the same structure, which r²SCAN+rVV10 in our DFT code relaxed, mostly from a learned potential's proposal. Each element's binding energies are tied to one measured line, so the functionals' agreement on their size shows little, and it's their changes between members that test them. The runs have a frozen core, and on our test molecules r²SCAN's 2p shifts of Al, Si, P and S were on average 6 to 7% larger than all-electron PySCF's, by up to 0.6 eV, and some metals' were off by as large a share or more. A small shift whose initial- and final-state parts nearly cancel can be off by a larger one. A member with unlike atoms of an element gives the sort that its note names. Unless the quantity names an element, that atom can be of another element from one member to the next, as the one that binds comes first. Outside metals each face has its own zero, its vacuum level, so a change of binding energy between faces includes that of their potentials, and spectra wouldn't show it as it stands. Members can differ in their site and coverage, and their own records have the known errors."], "members": [{"member": "Ir(111), with a quarter layer of O in fcc hollows (2×2)", "note": "1s of C in C10H9Ru, bonded to 2 C and Ru, and to Ir of the surface; its sort is unchecked against measurements", "r²SCAN": 283.58, "RPBE": 283.69, "PBEsol": 283.86}, {"member": "Pt(111), with a quarter layer of O in fcc hollows (2×2)", "note": "1s of C in C10H9Ru, bonded to 2 C and Ru, and to Pt of the surface; its own record has a doubt; its sort is unchecked against measurements", "r²SCAN": 284.29, "RPBE": 284.32, "PBEsol": 284.49}, {"member": "Ru(0001), with a quarter layer of O in hcp hollows (2×2)", "note": "1s of C in C10H9Ru, bonded to 2 C and Ru, and to 3 Ru of the surface; its sort is unchecked against measurements", "r²SCAN": 284.31, "RPBE": 284.41, "PBEsol": 284.57}, {"member": "bare Pt(111)", "note": "1s of C in C10H9Ru, bonded to 2 C and Ru, and to Pt of the surface; its own record has a doubt; its sort is unchecked against measurements", "r²SCAN": 284.26, "RPBE": 284.3, "PBEsol": 284.46}, {"member": "bare Ru(0001)", "note": "1s of C in C10H9Ru, bonded to 2 C and Ru, and to 3 Ru of the surface; its sort is unchecked against measurements", "r²SCAN": 284.59, "RPBE": 284.67, "PBEsol": 284.82}], "agreement": {"margin": 0.1, "all methods": {"on_each_member's_sign": {"agree": 5, "disagree": 0}, "on_each_pair's_order": {"agree": 7, "disagree": 0, "too_close_to_tell": 3}}, "RPBE against r²SCAN": {"on_each_member's_sign": {"agree": 5, "disagree": 0}, "on_each_pair's_order": {"agree": 7, "disagree": 0, "too_close_to_tell": 3}, "mean_difference": 0.072, "mean_absolute_difference_as_percent_of_the_mean_size": 0.0, "mean_absolute_difference_in_changes_between_members_as_percent_of_their_mean_size": 10.6}, "PBEsol against r²SCAN": {"on_each_member's_sign": {"agree": 5, "disagree": 0}, "on_each_pair's_order": {"agree": 7, "disagree": 0, "too_close_to_tell": 3}, "mean_difference": 0.234, "mean_absolute_difference_as_percent_of_the_mean_size": 0.1, "mean_absolute_difference_in_changes_between_members_as_percent_of_their_mean_size": 10.6}}}, {"quantity": "shift from the substrate's own line, of a surface atom that the species has changed, in eV", "methods_and_checks": ["Plane-wave PAW DFT in VASP 6.6.1, as the difference of total energies with and without a core hole, corrected on a surface for the hole's periodic images. Each functional takes the same structure, which r²SCAN+rVV10 in our DFT code relaxed, mostly from a learned potential's proposal. Each element's binding energies are tied to one measured line, so the functionals' agreement on their size shows little, and it's their changes between members that test them. The runs have a frozen core, and on our test molecules r²SCAN's 2p shifts of Al, Si, P and S were on average 6 to 7% larger than all-electron PySCF's, by up to 0.6 eV, and some metals' were off by as large a share or more. A small shift whose initial- and final-state parts nearly cancel can be off by a larger one. A member with unlike atoms of an element gives the sort that its note names. Unless the quantity names an element, that atom can be of another element from one member to the next, as the one that binds comes first. Outside metals each face has its own zero, its vacuum level, so a change of binding energy between faces includes that of their potentials, and spectra wouldn't show it as it stands. Members can differ in their site and coverage, and their own records have the known errors."], "members": [{"member": "Ir(111), with a quarter layer of O in fcc hollows (2×2)", "note": "4f7/2 of surface Ir bonded to 9 Ir, and to C of the species; its sort is unchecked against measurements", "r²SCAN": -0.34, "RPBE": -0.33, "PBEsol": -0.34}, {"member": "Pt(111), with a quarter layer of O in fcc hollows (2×2)", "note": "4f7/2 of surface Pt bonded to 9 Pt, and to C of the species; its own record has a doubt; its sort is unchecked against measurements", "r²SCAN": 0.72, "RPBE": 0.62, "PBEsol": 0.58}, {"member": "Ru(0001), with a quarter layer of O in hcp hollows (2×2)", "note": "3d5/2 of surface Ru bonded to H, O and 9 Ru, and to C of the species; its sort is unchecked against measurements", "r²SCAN": 0.25, "RPBE": 0.23, "PBEsol": 0.21}, {"member": "bare Pt(111)", "note": "4f7/2 of surface Pt bonded to 9 Pt, and to C of the species; its own record has a doubt; its sort is unchecked against measurements", "r²SCAN": 0.81, "RPBE": 0.7, "PBEsol": 0.67}, {"member": "bare Ru(0001)", "note": "3d5/2 of surface Ru bonded to H and 9 Ru, and to C of the species; its sort is unchecked against measurements", "r²SCAN": -0.15, "RPBE": -0.15, "PBEsol": -0.15}], "agreement": {"margin": 0.1, "all methods": {"on_each_member's_sign": {"agree": 5, "disagree": 0}, "on_each_pair's_order": {"agree": 9, "disagree": 0, "too_close_to_tell": 1}}, "RPBE against r²SCAN": {"on_each_member's_sign": {"agree": 5, "disagree": 0}, "on_each_pair's_order": {"agree": 9, "disagree": 0, "too_close_to_tell": 1}, "mean_difference": -0.044, "mean_absolute_difference_as_percent_of_the_mean_size": 10.6, "mean_absolute_difference_in_changes_between_members_as_percent_of_their_mean_size": 10.7}, "PBEsol against r²SCAN": {"on_each_member's_sign": {"agree": 5, "disagree": 0}, "on_each_pair's_order": {"agree": 9, "disagree": 0, "too_close_to_tell": 1}, "mean_difference": -0.064, "mean_absolute_difference_as_percent_of_the_mean_size": 14.1, "mean_absolute_difference_in_changes_between_members_as_percent_of_their_mean_size": 13.2}}}]}